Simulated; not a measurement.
{"material": "amorphous SiO₂/largely crystalline HfO₂ with an oxide layer of 75% Zr and 25% Ca", "family": "dipole layers between amorphous silica and largely crystalline hafnia", "design": {"dopant": "Zr", "codopant": "Ca", "share": 25}, "added_cations_1e14_per_cm2": {"Ca": 1.81, "Zr": 5.44}, "method": "Learned potentials made this structure. NEP89 quenched the two films, and PET-MAD relaxed them, and then, with every mass set to 25 u, melted the middle of the stack at 5000 K, held it at 3200 K for 4.5 ps, cooled it to 1400 K in 9 ps and then to 100 K, and relaxed it. r²SCAN at 500 eV (PAW, Γ point, dipole correction) then relaxed it for up to 12 steps, towards 0.12 eV/Å. Atoms tagged 0 stayed where the potentials put them, and those tagged 2 moved as one body. The undoped stacks' and crystalline oxides' values were calculated beforehand in the DFT code, with the same PAW files. A threshold shift is the vacuum step of a blank, which is the same stack with a layer of HfO₂, less this stack's.", "check_against_measurements": "This method missed its check: for six elements, differences between mean shifts were 0.32 V off, where 0.25 was allowed and predicting no change gives 0.44. That supports a large change's direction, and not its size. The other quantities are unchecked. No measured shift was compared for Ca. No measured shift was compared for Zr.", "limits": "There is no silicon channel, gate metal or fixed charge, and the layer was put at the interface by hand. The potentials have no explicit long-range electrostatics. PET-MAD's energies favour large dipoles more than r²SCAN's do, so it probably exaggerates differences between layers. The slab's free faces can set its gap. The melt's height is fixed by an assumed volume for each oxide, which the added thickness mostly repeats.", "note": "This is one small glass. Its step scatters from glass to glass by 0.6 to 1.2 V, depending on the layer, so only the mean of many is a prediction. A state's shares are as the DFT code divides it among the atoms, and another division would give other shares.", "zero_of_the_shifts": "The blank only adds HfO₂ to HfO₂, which should shift nothing, yet its vacuum step lies 0.26 ± 0.05 V from that of the stack with no layer, for an unknown cause. So the zero of these shifts is unsure by about that much, and those from the blank were mostly more negative than the measured ones.", "threshold_shift_of_all_cells_V": {"mean": -0.308, "standard_error": 0.065, "cells": 126, "mean_from_the_stack_with_no_layer": -0.053}, "r2SCAN": {"vacuum_step_hafnia_less_silica_eV": -2.356, "slab_gap_eV": 3.575, "highest_filled_state_shares": {"Si": 0.02, "O": 0.96, "Hf": 0.01, "Zr": 0.01, "Ca": 0.0}, "lowest_empty_state_shares": {"Si": 0.0, "O": 0.42, "Hf": 0.58, "Zr": 0.01, "Ca": 0.0}, "threshold_shift_V": 1.394, "largest_force_left_eV_per_angstrom": 0.108, "dopants": {"Ca": {"effective_coordination_number": 5.11, "oxygen_bond_angstrom": 2.31, "share_of_its_oxygens_on_Si": 0.11, "share_of_its_oxygens_on_Hf": 1.0}, "Zr": {"effective_coordination_number": 4.92, "oxygen_bond_angstrom": 2.051, "share_of_its_oxygens_on_Si": 0.3, "share_of_its_oxygens_on_Hf": 0.7}}, "Si_O_Si_bridges": 41, "oxygens_on_one_Si": 14, "O_O_bonds": 0}, "structure_from_the_learned_potentials": {"cell_angstrom": [10.5, 10.5, 29.0], "elements": "Si O Si O O Si Si O Si O O O O Si O Si O O O O Si O Si O O Si Si Si O O O O Si O O Si O O O Si O O O Si O Si O O O O O O O Si Si O O O O O O O Si Si Si O Si O O Si O O Hf Hf Hf Hf Hf O O O Hf Hf O Hf Hf O O O O O O Hf O O O O O O Hf Hf O Hf O O O O O O Hf O O O Hf O Hf O Hf Hf O O O O O Hf O Hf O O O O O Hf Hf O Hf Hf O O O O O O O O Zr Zr O O O O O Ca O O Ca O Zr Zr Zr O O Zr O O O O", "tags": "1111001010010000000001011110000101010010101000101011001100011111111100112221222221112211211212121111121211121212221211212212121212211221211121221111111111111111111111", "positions_angstrom": [[7.93, 5.206, 8.76], [7.718, 8.381, 16.124], [2.461, 1.759, 10.717], [1.459, 0.58, 10.187], [0.617, 8.298, 5.726], [5.634, 7.336, 8.407], [1.019, 4.518, 11.28], [6.863, 6.361, 8.856], [9.172, 1.472, 14.297], [8.092, 10.269, 7.802], [0.619, 5.64, 5.862], [4.901, 7.791, 9.78], [3.835, 1.949, 5.236], [0.667, 4.243, 6.692], [4.625, 6.351, 7.581], [8.202, 0.136, 6.208], [4.425, 3.103, 7.477], [7.179, 9.641, 5.396], [0.771, 4.534, 8.29], [8.822, 2.155, 8.437], [4.677, 1.736, 8.316], [2.212, 6.335, 14.294], [8.435, 2.931, 7.07], [0.881, 5.853, 10.335], [2.218, 3.719, 14.638], [2.804, 4.938, 13.716], [7.525, 9.828, 15.486], [1.352, 7.004, 6.322], [7.817, 1.752, 6.085], [5.42, 7.312, 5.234], [9.778, 3.491, 6.37], [10.446, 8.867, 10.155], [3.579, 0.453, 5.879], [7.606, 5.258, 12.856], [2.006, 3.444, 6.259], [3.721, 8.563, 10.629], [9.753, 10.49, 5.728], [1.272, 7.04, 7.956], [4.455, 9.863, 11.29], [5.799, 8.831, 5.801], [2.591, 8.908, 9.503], [2.869, 7.014, 5.774], [6.651, 0.755, 12.378], [7.788, 0.97, 8.851], [6.238, 1.427, 8.64], [0.658, 9.84, 6.224], [8.098, 4.571, 10.255], [2.009, 0.063, 5.669], [9.307, 6.041, 8.433], [0.725, 9.852, 7.833], [8.202, 0.606, 10.318], [7.824, 2.21, 14.796], [3.978, 0.544, 7.457], [3.627, 3.347, 6.082], [9.686, 8.266, 11.487], [1.468, 3.073, 10.667], [5.976, 8.555, 7.394], [4.214, 4.76, 5.483], [7.401, 4.099, 7.593], [10.054, 4.52, 12.03], [9.182, 1.282, 12.695], [3.779, 1.88, 9.726], [8.656, 5.308, 11.624], [0.387, 5.989, 8.816], [8.121, 0.344, 11.88], [0.11, 1.873, 14.894], [1.169, 9.673, 9.403], [8.92, 6.862, 11.2], [4.566, 9.791, 5.318], [4.319, 6.324, 5.978], [5.628, 7.005, 15.106], [2.982, 7.864, 11.889], [6.944, 4.388, 22.234], [9.532, 2.634, 23.332], [4.282, 9.637, 23.325], [1.939, 8.27, 13.574], [9.534, 9.634, 23.33], [8.385, 0.888, 23.758], [5.535, 6.135, 21.749], [2.814, 6.137, 21.945], [1.698, 4.388, 22.236], [5.309, 5.945, 19.661], [4.083, 4.272, 20.041], [10.402, 2.66, 19.624], [9.531, 6.133, 23.332], [5.576, 4.39, 23.709], [3.908, 2.772, 17.944], [6.49, 2.407, 17.927], [0.325, 7.89, 23.698], [6.64, 1.002, 20.094], [4.461, 7.875, 19.866], [1.698, 7.888, 22.228], [6.822, 6.517, 18.514], [8.384, 4.388, 23.76], [7.097, 9.3, 18.95], [0.325, 4.383, 23.706], [1.528, 6.063, 18.096], [2.259, 4.827, 12.223], [2.233, 1.698, 14.404], [2.724, 4.37, 18.582], [2.964, 1.519, 12.33], [6.947, 7.882, 22.23], [1.439, 4.444, 20.142], [2.811, 2.64, 21.948], [1.431, 0.882, 20.002], [8.983, 10.395, 14.941], [9.452, 4.453, 19.74], [0.287, 2.63, 21.75], [5.316, 2.637, 19.592], [8.066, 6.133, 21.938], [9.476, 7.906, 19.697], [5.532, 2.646, 21.749], [6.948, 0.887, 22.23], [2.811, 9.638, 21.937], [2.907, 7.816, 18.35], [5.574, 0.889, 23.697], [7.996, 0.828, 18.494], [5.292, 9.718, 19.597], [8.385, 7.88, 23.758], [9.119, 2.418, 18.065], [8.06, 2.639, 21.944], [3.135, 7.891, 23.755], [7.04, 0.406, 16.628], [4.282, 2.639, 23.335], [1.542, 7.902, 20.029], [1.696, 0.887, 22.231], [9.496, 9.866, 17.757], [3.134, 0.886, 23.756], [1.372, 2.779, 18.194], [0.284, 9.638, 21.745], [5.575, 7.888, 23.701], [0.153, 9.64, 19.584], [6.133, 2.216, 15.869], [3.134, 4.391, 23.766], [4.283, 6.138, 23.334], [0.051, 6.109, 19.555], [5.534, 9.633, 21.742], [4.503, 1.652, 14.7], [1.578, 9.614, 18.03], [6.595, 4.295, 20.034], [0.29, 6.133, 21.751], [4.414, 4.835, 13.617], [0.325, 0.882, 23.704], [8.057, 9.635, 21.948], [4.681, 8.583, 15.736], [2.603, 1.112, 18.262], [3.008, 7.77, 16.356], [6.395, 4.184, 15.836], [6.223, 9.817, 14.535], [9.413, 0.772, 19.982], [3.991, 5.981, 18.151], [0.724, 6.155, 15.992], [2.234, 0.871, 16.261], [4.125, 0.876, 19.652], [7.906, 4.401, 18.055], [9.462, 6.214, 17.648], [4.87, 0.232, 13.001], [0.509, 10.06, 15.998], [8.247, 7.827, 17.989], [8.53, 9.286, 12.04], [0.553, 8.249, 15.464], [6.157, 5.365, 14.256], [1.404, 10.274, 14.101], [4.4, 9.397, 17.759], [3.797, 9.28, 14.09], [0.248, 8.02, 12.648]]}, "structure_after_r2SCAN": {"cell_angstrom": [10.5, 10.5, 29.0], "elements": "Si O Si O O Si Si O Si O O O O Si O Si O O O O Si O Si O O Si Si Si O O O O Si O O Si O O O Si O O O Si O Si O O O O O O O Si Si O O O O O O O Si Si Si O Si O O Si O O Hf Hf Hf Hf Hf O O O Hf Hf O Hf Hf O O O O O O Hf O O O O O O Hf Hf O Hf O O O O O O Hf O O O Hf O Hf O Hf Hf O O O O O Hf O Hf O O O O O Hf Hf O Hf Hf O O O O O O O O Zr Zr O O O O O Ca O O Ca O Zr Zr Zr O O Zr O O O O", "tags": "1111001010010000000001011110000101010010101000101011001100011111111100112221222221112211211212121111121211121212221211212212121212211221211121221111111111111111111111", "positions_angstrom": [[7.937, 5.214, 8.746], [8.108, 8.339, 15.927], [2.497, 1.747, 10.679], [1.502, 0.548, 10.202], [0.617, 8.298, 5.726], [5.634, 7.336, 8.407], [1.089, 4.476, 11.221], [6.863, 6.361, 8.856], [9.39, 1.515, 14.209], [8.092, 10.269, 7.802], [0.619, 5.64, 5.862], [4.963, 7.814, 9.782], [3.835, 1.949, 5.236], [0.667, 4.243, 6.692], [4.625, 6.351, 7.581], [8.202, 0.136, 6.208], [4.425, 3.103, 7.477], [7.179, 9.641, 5.396], [0.771, 4.534, 8.29], [8.822, 2.155, 8.437], [4.677, 1.736, 8.316], [2.51, 6.346, 14.159], [8.435, 2.931, 7.07], [0.962, 5.843, 10.325], [2.497, 3.772, 14.692], [3.015, 4.908, 13.626], [7.825, 9.803, 15.346], [1.352, 7.004, 6.322], [7.817, 1.752, 6.085], [5.42, 7.312, 5.234], [9.778, 3.491, 6.37], [10.532, 8.823, 10.159], [3.579, 0.453, 5.879], [7.772, 5.176, 12.854], [2.006, 3.444, 6.259], [3.782, 8.626, 10.54], [9.753, 10.49, 5.728], [1.272, 7.04, 7.956], [4.496, 9.943, 11.177], [5.799, 8.831, 5.801], [2.654, 8.933, 9.41], [2.869, 7.014, 5.774], [6.792, 0.813, 12.286], [7.788, 0.97, 8.851], [6.238, 1.427, 8.64], [0.658, 9.84, 6.224], [8.126, 4.569, 10.237], [2.009, 0.063, 5.669], [9.32, 6.053, 8.456], [0.725, 9.852, 7.833], [8.293, 0.52, 10.264], [8.054, 2.214, 14.793], [3.978, 0.544, 7.457], [3.627, 3.347, 6.082], [9.799, 8.238, 11.508], [1.513, 3.05, 10.574], [5.976, 8.555, 7.394], [4.214, 4.76, 5.483], [7.401, 4.099, 7.593], [10.13, 4.452, 11.96], [9.321, 1.3, 12.61], [3.812, 1.88, 9.717], [8.755, 5.272, 11.579], [0.406, 5.99, 8.821], [8.26, 0.337, 11.835], [0.35, 2.006, 14.67], [1.208, 9.662, 9.379], [9.014, 6.841, 11.23], [4.566, 9.791, 5.318], [4.319, 6.324, 5.978], [5.913, 7.025, 14.966], [3.073, 7.873, 11.774], [7.514, 4.274, 21.989], [10.102, 2.521, 23.088], [4.851, 9.523, 23.08], [2.134, 8.262, 13.47], [10.104, 9.521, 23.085], [8.955, 0.774, 23.513], [6.105, 6.022, 21.504], [3.384, 6.023, 21.7], [2.268, 4.274, 21.992], [5.808, 5.835, 19.408], [4.612, 4.124, 19.703], [10.984, 2.515, 19.384], [10.101, 6.02, 23.087], [6.146, 4.277, 23.464], [4.522, 2.552, 17.568], [7.097, 2.382, 17.781], [0.895, 7.776, 23.454], [7.178, 0.88, 19.868], [4.962, 7.77, 19.6], [2.268, 7.774, 21.984], [7.315, 6.392, 18.28], [8.954, 4.274, 23.516], [7.563, 9.144, 18.777], [0.894, 4.269, 23.461], [2.006, 5.911, 17.83], [2.304, 4.696, 12.222], [2.398, 1.732, 14.306], [3.254, 4.216, 18.253], [3.043, 1.561, 12.278], [7.517, 7.769, 21.985], [2.02, 4.343, 19.874], [3.381, 2.526, 21.704], [1.977, 0.732, 19.784], [9.285, 10.444, 14.879], [10.014, 4.304, 19.528], [0.856, 2.516, 21.506], [5.862, 2.521, 19.373], [8.636, 6.02, 21.694], [9.979, 7.776, 19.464], [6.102, 2.532, 21.504], [7.518, 0.774, 21.986], [3.381, 9.524, 21.692], [3.354, 7.672, 18.136], [6.144, 0.775, 23.452], [8.5, 0.754, 18.27], [5.775, 9.624, 19.386], [8.955, 7.767, 23.513], [9.712, 2.271, 17.823], [8.63, 2.526, 21.699], [3.704, 7.778, 23.511], [7.29, 0.295, 16.545], [4.852, 2.525, 23.09], [2.052, 7.76, 19.807], [2.265, 0.774, 21.986], [9.886, 9.745, 17.578], [3.704, 0.772, 23.511], [1.971, 2.608, 17.996], [0.853, 9.525, 21.5], [6.145, 7.774, 23.457], [0.612, 9.519, 19.388], [6.301, 2.181, 15.838], [3.704, 4.277, 23.521], [4.853, 6.024, 23.09], [0.571, 5.976, 19.322], [6.104, 9.52, 21.497], [4.708, 1.616, 14.574], [1.967, 9.485, 17.835], [7.127, 4.211, 19.834], [0.86, 6.019, 21.507], [4.605, 4.79, 13.409], [0.895, 0.769, 23.46], [8.627, 9.521, 21.703], [5.001, 8.636, 15.522], [3.159, 0.867, 18.044], [3.379, 7.77, 16.177], [6.481, 4.13, 15.747], [6.525, 9.813, 14.387], [9.929, 0.67, 19.778], [4.475, 5.892, 17.901], [1.021, 5.976, 15.792], [2.515, 0.786, 16.093], [4.651, 0.82, 19.513], [8.454, 4.279, 17.87], [9.913, 6.085, 17.45], [5.018, 0.29, 12.876], [0.823, 9.945, 15.897], [8.715, 7.728, 17.751], [8.672, 9.287, 12.076], [0.854, 8.137, 15.395], [6.303, 5.313, 14.174], [1.594, 10.248, 13.996], [4.695, 9.489, 17.605], [4.041, 9.269, 13.917], [0.391, 7.979, 12.641]]}, "run_times": ["melt and quench of 2 cells with the learned potential PET-MAD, 64 runs (166 atoms): 1,982 to 6,646 s each on 4 vCPUs (AMD EPYC, Intel Xeon).", "r²SCAN relaxation, 126 runs (166 atoms): 110 to 870 s each on 16 vCPUs (AMD EPYC, Intel Xeon).", "HSE06 single point, 4 runs (166 atoms): 451 to 991 s each on 16 vCPUs (AMD EPYC, Intel Xeon)."]}